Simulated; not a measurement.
{"material": "amorphous SiO₂/largely crystalline HfO₂ with an oxide layer of 75% Ba and 25% Rb", "family": "dipole layers between amorphous silica and largely crystalline hafnia", "design": {"dopant": "Ba", "codopant": "Rb", "share": 25}, "added_cations_1e14_per_cm2": {"Ba": 5.44, "Rb": 1.81}, "method": "Learned potentials made this structure. NEP89 quenched the two films, and PET-MAD relaxed them, and then, with every mass set to 25 u, melted the middle of the stack at 5000 K, held it at 3200 K for 4.5 ps, cooled it to 1400 K in 9 ps and then to 100 K, and relaxed it. r²SCAN at 500 eV (PAW, Γ point, dipole correction) then relaxed it for up to 12 steps, towards 0.12 eV/Å. Atoms tagged 0 stayed where the potentials put them, and those tagged 2 moved as one body. The undoped stacks' and crystalline oxides' values were calculated beforehand in the DFT code, with the same PAW files. A threshold shift is the vacuum step of a blank, which is the same stack with a layer of HfO₂, less this stack's.", "check_against_measurements": "This method missed its check: for six elements, differences between mean shifts were 0.32 V off, where 0.25 was allowed and predicting no change gives 0.44. That supports a large change's direction, and not its size. The other quantities are unchecked. No measured shift was compared for Ba. No measured shift was compared for Rb.", "limits": "There is no silicon channel, gate metal or fixed charge, and the layer was put at the interface by hand. The potentials have no explicit long-range electrostatics. PET-MAD's energies favour large dipoles more than r²SCAN's do, so it probably exaggerates differences between layers. The slab's free faces can set its gap. The melt's height is fixed by an assumed volume for each oxide, which the added thickness mostly repeats.", "note": "This is one small glass. Its step scatters from glass to glass by 0.6 to 1.2 V, depending on the layer, so only the mean of many is a prediction. A state's shares are as the DFT code divides it among the atoms, and another division would give other shares.", "zero_of_the_shifts": "The blank only adds HfO₂ to HfO₂, which should shift nothing, yet its vacuum step lies 0.26 ± 0.05 V from that of the stack with no layer, for an unknown cause. So the zero of these shifts is unsure by about that much, and those from the blank were mostly more negative than the measured ones.", "threshold_shift_of_all_cells_V": {"mean": -1.419, "standard_error": 0.091, "cells": 123, "mean_from_the_stack_with_no_layer": -1.155}, "r2SCAN": {"vacuum_step_hafnia_less_silica_eV": 0.365, "slab_gap_eV": 3.422, "highest_filled_state_shares": {"O": 0.94, "Si": 0.0, "Hf": 0.03, "Ba": 0.02, "Rb": 0.0}, "lowest_empty_state_shares": {"O": 0.65, "Si": 0.31, "Hf": 0.0, "Ba": 0.01, "Rb": 0.03}, "threshold_shift_V": -1.949, "largest_force_left_eV_per_angstrom": 0.758, "dopants": {"Ba": {"effective_coordination_number": 5.94, "oxygen_bond_angstrom": 2.743, "share_of_its_oxygens_on_Si": 0.65, "share_of_its_oxygens_on_Hf": 0.5}, "Rb": {"effective_coordination_number": 6.45, "oxygen_bond_angstrom": 2.935, "share_of_its_oxygens_on_Si": 1.0, "share_of_its_oxygens_on_Hf": 0.0}}, "Si_O_Si_bridges": 41, "oxygens_on_one_Si": 14, "O_O_bonds": 0}, "structure_from_the_learned_potentials": {"cell_angstrom": [10.5, 10.5, 30.0], "elements": "O O Si O O O O Si O O O Si O O O Si O Si Si O O O O O O O Si O Si Si O O O Si O O Si O Si O Si O O O O Si O O Si O Si O O O O Si O O Si O O Si Si O O Si Si O Si Si O O O Hf O Hf O Hf Hf Hf Hf Hf O O O O O Hf O O O O O O O Hf O Hf O Hf O Hf O O Hf O Hf O Hf O O O Hf O O O O Hf O O O O O Hf O Hf Hf O O O Hf O Hf O O O O Hf O Hf O O O O Ba Ba Ba Rb O O Rb O O O O O Ba Ba Ba", "tags": "011101100111100111110100110110010101000001100110000011000111101100001101111222121222221211121211222122211122121111222122121211211211111122222121111111111111111", "positions_angstrom": [[8.967, 6.445, 8.454], [0.608, 0.222, 10.489], [1.446, 4.864, 16.097], [5.012, 6.613, 10.159], [9.405, 0.626, 8.34], [5.467, 5.606, 15.427], [9.423, 4.891, 10.607], [9.169, 3.607, 6.585], [5.308, 5.463, 5.626], [0.349, 4.509, 17.232], [6.308, 7.407, 13.788], [6.143, 5.785, 13.929], [0.696, 1.88, 17.103], [7.286, 8.563, 8.218], [1.901, 3.538, 7.867], [2.042, 10.355, 11.226], [8.339, 10.433, 10.627], [1.976, 4.318, 9.281], [9.725, 10.325, 9.746], [2.763, 9.502, 9.988], [4.008, 9.13, 7.707], [3.594, 4.7, 9.461], [6.119, 5.39, 8.059], [0.86, 5.498, 9.127], [5.774, 9.801, 11.121], [7.349, 4.772, 13.831], [3.455, 10.267, 8.702], [9.474, 2.395, 11.143], [1.055, 10.439, 14.281], [6.698, 5.622, 6.507], [3.082, 10.198, 5.545], [1.629, 9.912, 12.74], [2.336, 0.606, 7.878], [7.454, 8.493, 14.322], [7.866, 4.524, 6.16], [1.386, 3.49, 10.535], [9.377, 0.523, 6.713], [7.292, 7.122, 6.151], [1.704, 3.716, 6.264], [3.676, 7.601, 5.411], [1.979, 0.696, 6.284], [0.944, 9.136, 15.188], [5.065, 5.514, 12.64], [3.804, 6.419, 7.591], [4.608, 0.813, 9.225], [2.042, 2.043, 16.237], [5.794, 1.914, 11.508], [8.884, 2.026, 6.261], [8.414, 7.812, 9.128], [9.402, 3.874, 8.17], [4.685, 5.792, 8.782], [0.396, 0.261, 6.136], [2.747, 5.562, 16.765], [0.688, 5.958, 15.235], [2.661, 4.949, 5.702], [9.754, 5.168, 9.075], [0.123, 4.007, 5.903], [0.188, 4.23, 12.81], [7.333, 9.319, 11.324], [1.991, 3.474, 15.425], [7.695, 7.86, 10.604], [7.172, 8.71, 6.584], [10.378, 3.677, 11.372], [3.361, 0.826, 11.524], [8.358, 9.813, 6.215], [4.127, 9.036, 6.09], [3.829, 6.07, 6.008], [2.122, 2.226, 5.708], [4.223, 6.329, 11.559], [4.927, 0.749, 10.91], [5.762, 9.239, 5.918], [9.758, 8.741, 9.292], [9.418, 1.748, 19.222], [4.588, 5.986, 17.141], [9.041, 4.276, 18.987], [3.862, 9.295, 23.054], [0.361, 5.414, 24.534], [2.11, 1.458, 24.157], [2.199, 0.166, 20.444], [7.358, 4.051, 23.064], [5.595, 5.526, 20.379], [2.111, 6.711, 24.162], [9.101, 5.461, 22.582], [7.363, 7.859, 24.589], [9.098, 0.21, 22.571], [0.36, 7.857, 24.585], [3.959, 9.462, 20.949], [0.36, 4.048, 23.059], [7.727, 2.689, 17.144], [3.894, 1.436, 20.655], [7.424, 1.439, 20.666], [5.613, 8.181, 22.773], [5.78, 6.94, 18.717], [2.109, 5.46, 22.579], [0.362, 9.863, 20.917], [7.396, 8.152, 19.259], [7.358, 2.606, 24.586], [7.36, 9.297, 23.054], [9.107, 2.935, 22.77], [9.199, 5.758, 20.297], [9.109, 8.181, 22.77], [0.359, 9.296, 23.055], [7.355, 0.164, 24.528], [0.323, 4.229, 20.9], [5.667, 0.478, 20.446], [1.728, 1.869, 19.608], [9.106, 1.46, 24.156], [5.608, 2.934, 22.773], [3.742, 2.855, 19.188], [5.612, 5.463, 22.58], [3.947, 4.225, 20.938], [7.381, 6.76, 20.734], [0.366, 3.174, 18.783], [7.365, 9.434, 20.931], [3.862, 0.161, 24.527], [2.112, 2.931, 22.767], [0.36, 2.604, 24.579], [9.046, 0.162, 20.405], [5.607, 0.211, 22.569], [3.861, 7.856, 24.584], [7.094, 4.199, 20.716], [2.11, 8.181, 22.77], [5.699, 9.592, 18.885], [5.612, 6.71, 24.167], [8.681, 7.661, 14.909], [4.057, 8.384, 19.156], [5.608, 1.457, 24.157], [5.631, 1.953, 18.965], [2.194, 4.251, 18.989], [0.352, 0.163, 24.527], [7.552, 2.815, 19.096], [8.779, 9.581, 18.738], [2.018, 5.5, 20.504], [2.419, 9.482, 18.823], [2.28, 0.903, 15.041], [3.344, 2.045, 17.236], [7.357, 5.414, 24.544], [9.109, 6.711, 24.166], [3.857, 2.603, 24.586], [3.86, 4.048, 23.061], [2.107, 0.208, 22.574], [3.658, 6.712, 20.174], [3.86, 5.413, 24.536], [0.505, 6.695, 20.067], [0.158, 6.916, 13.088], [8.979, 0.539, 16.516], [8.525, 5.176, 16.267], [3.027, 3.274, 12.914], [6.866, 9.657, 15.276], [7.804, 9.265, 12.86], [7.247, 2.468, 9.299], [8.765, 6.884, 18.555], [5.031, 4.536, 18.573], [3.948, 7.907, 17.18], [10.232, 0.826, 14.169], [2.766, 6.698, 11.832], [8.101, 2.127, 13.121], [4.652, 10.318, 16.295], [0.658, 7.864, 17.346]]}, "structure_after_r2SCAN": {"cell_angstrom": [10.5, 10.5, 30.0], "elements": "O O Si O O O O Si O O O Si O O O Si O Si Si O O O O O O O Si O Si Si O O O Si O O Si O Si O Si O O O O Si O O Si O Si O O O O Si O O Si O O Si Si O O Si Si O Si Si O O O Hf O Hf O Hf Hf Hf Hf Hf O O O O O Hf O O O O O O O Hf O Hf O Hf O Hf O O Hf O Hf O Hf O O O Hf O O O O Hf O O O O O Hf O Hf Hf O O O Hf O Hf O O O O Hf O Hf O O O O Ba Ba Ba Rb O O Rb O O O O O Ba Ba Ba", "tags": "011101100111100111110100110110010101000001100110000011000111101100001101111222121222221211121211222122211122121111222122121211211211111122222121111111111111111", "positions_angstrom": [[8.967, 6.445, 8.454], [0.652, 0.12, 10.548], [1.152, 3.934, 15.715], [4.902, 6.582, 10.178], [9.405, 0.626, 8.34], [5.4, 4.85, 14.995], [9.443, 4.596, 10.55], [9.169, 3.607, 6.585], [5.308, 5.463, 5.626], [0.118, 3.592, 16.912], [6.154, 6.764, 13.381], [6.09, 5.141, 13.53], [0.432, 0.901, 16.755], [7.286, 8.563, 8.218], [1.901, 3.538, 7.867], [2.036, 10.042, 11.154], [8.226, 10.318, 10.791], [1.95, 4.287, 9.285], [9.64, 10.538, 9.884], [2.766, 9.35, 9.859], [4.008, 9.13, 7.707], [3.589, 4.666, 9.494], [6.119, 5.39, 8.059], [0.86, 5.498, 9.127], [5.687, 9.618, 11.043], [7.392, 4.263, 13.433], [3.455, 10.267, 8.702], [9.461, 1.915, 10.533], [0.881, 9.614, 13.942], [6.698, 5.622, 6.507], [3.082, 10.198, 5.545], [1.631, 9.218, 12.474], [2.336, 0.606, 7.878], [7.165, 7.846, 14.138], [7.866, 4.524, 6.16], [1.344, 3.322, 10.42], [9.377, 0.523, 6.713], [7.292, 7.122, 6.151], [1.704, 3.716, 6.264], [3.676, 7.601, 5.411], [1.979, 0.696, 6.284], [0.674, 8.26, 14.756], [5.025, 4.837, 12.241], [3.804, 6.419, 7.591], [4.608, 0.813, 9.225], [1.737, 1.166, 15.857], [5.744, 1.728, 11.555], [8.884, 2.026, 6.261], [8.414, 7.812, 9.128], [9.402, 3.874, 8.17], [4.685, 5.792, 8.782], [0.396, 0.261, 6.136], [2.645, 4.371, 16.14], [0.409, 5.128, 14.977], [2.661, 4.949, 5.702], [9.754, 5.168, 9.075], [0.123, 4.007, 5.903], [-0.155, 3.325, 12.602], [7.224, 9.117, 11.322], [1.454, 2.505, 14.963], [7.634, 7.701, 10.559], [7.172, 8.71, 6.584], [10.288, 3.18, 11.06], [3.329, 0.527, 11.552], [8.358, 9.813, 6.215], [4.127, 9.036, 6.09], [3.829, 6.07, 6.008], [2.122, 2.226, 5.708], [4.079, 5.841, 11.396], [4.888, 0.58, 10.923], [5.762, 9.239, 5.918], [9.648, 8.858, 9.377], [9.166, 0.751, 18.801], [4.384, 4.972, 16.685], [8.769, 3.284, 18.611], [3.632, 8.205, 22.603], [0.131, 4.324, 24.083], [1.88, 0.369, 23.706], [1.969, -0.827, 20.009], [7.128, 2.961, 22.613], [5.378, 4.495, 19.95], [1.881, 5.621, 23.711], [8.871, 4.371, 22.131], [7.133, 6.769, 24.138], [8.868, -0.879, 22.12], [0.13, 6.767, 24.134], [3.701, 8.417, 20.505], [0.13, 2.958, 22.608], [7.506, 1.786, 16.703], [3.669, 0.412, 20.226], [7.17, 0.387, 20.213], [5.383, 7.091, 22.322], [5.55, 5.93, 18.26], [1.879, 4.37, 22.128], [0.138, 8.822, 20.435], [7.158, 7.143, 18.811], [7.128, 1.516, 24.136], [7.13, 8.207, 22.603], [8.877, 1.845, 22.319], [8.986, 4.758, 19.902], [8.879, 7.091, 22.319], [0.129, 8.206, 22.604], [7.125, -0.926, 24.077], [0.105, 3.203, 20.445], [5.421, -0.563, 20.007], [1.502, 0.901, 19.217], [8.876, 0.37, 23.705], [5.378, 1.844, 22.322], [3.516, 1.87, 18.778], [5.382, 4.373, 22.129], [3.714, 3.184, 20.497], [7.139, 5.715, 20.283], [0.123, 2.198, 18.416], [7.155, 8.378, 20.479], [3.632, -0.929, 24.076], [1.882, 1.842, 22.316], [0.13, 1.514, 24.128], [8.814, -0.862, 19.959], [5.377, -0.878, 22.118], [3.631, 6.766, 24.133], [6.82, 3.122, 20.295], [1.88, 7.091, 22.319], [5.446, 8.544, 18.459], [5.382, 5.62, 23.716], [8.437, 7.072, 14.705], [3.82, 7.34, 18.734], [5.378, 0.367, 23.706], [5.378, 0.891, 18.49], [1.985, 3.286, 18.549], [0.122, -0.926, 24.076], [7.29, 1.796, 18.667], [8.544, 8.579, 18.279], [1.807, 4.496, 20.077], [2.278, 8.585, 18.321], [2.072, -0.004, 14.752], [3.064, 1.249, 16.802], [7.127, 4.324, 24.093], [8.879, 5.622, 23.715], [3.627, 1.514, 24.135], [3.63, 2.958, 22.61], [1.877, -0.881, 22.123], [3.464, 5.684, 19.796], [3.63, 4.324, 24.085], [0.285, 5.702, 19.687], [-0.142, 6.341, 12.967], [8.714, -0.417, 16.107], [8.269, 4.314, 16.034], [2.956, 2.965, 12.842], [6.447, 8.775, 15.235], [7.527, 8.922, 12.881], [7.02, 2.538, 9.268], [8.566, 5.891, 18.152], [4.841, 3.518, 18.144], [3.599, 6.808, 16.79], [10.076, 0.02, 13.792], [2.607, 6.05, 11.804], [8.205, 1.717, 12.976], [4.241, 9.432, 16.063], [0.33, 7.035, 17.044]]}, "run_times": ["melt and quench of 2 cells with the learned potential PET-MAD, 64 runs (159 atoms): 1,761 to 6,635 s each on 4 vCPUs (AMD EPYC, Intel Xeon).", "r²SCAN relaxation, 123 runs (159 atoms): 126 to 4,817 s each on 16 vCPUs (AMD EPYC, Intel Xeon).", "HSE06 single point, 4 runs (159 atoms): 655 to 1,001 s each on 16 vCPUs (Intel Xeon)."]}